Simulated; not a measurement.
{"formula": "BaGd2Mn2O7", "space_group": "P4_2/mnm", "property": "optical response and colour of a metal", "method": {"name": "r²SCAN+U (U = 1.7 eV on Mn)", "program": "dft", "known_error": "In our tests on 21 metals, its reflectance near 633 nm missed the measured one by 4 percentage points in the median, but by 19 to 28 in copper, TiN and AuAl₂, and in an earlier test by 38 in VN."}, "notes": ["The spectrum is that of independent particles, without local fields or spin–orbit coupling. The free electrons' damping isn't calculated, but taken as 0.1 eV. The transitions between bands are smeared by 0.1 eV, and their lifetimes, which would smooth peaks and dips, are left out.", "A reflectance is a flat surface's at normal incidence, and the colour is that of its mirror reflection in daylight. They and ε are means over polarisations. The film is free-standing and has that mean ε, and the sunlight is AM1.5G. The sphere is far smaller than the wavelength, and a value for a range is a mean over photon energy. The dip is the lowest clear local minimum from 390 to 750 nm, and its place is only rough.", "These are the figures of the magnetic order that is given, and can change much with that order. The plasma energy and colour can be far off if the moments are false. r²SCAN+U misplaces the f levels of Gd, so the transitions from or to them are unreliable.", "The lowest plasmon is taken as the first energy at which ε₁ rises through zero with an ε₂ under 2, or under 5 if that zero is sharp. The strongest peak of energy loss can lie far higher. Over 8 eV ε₁ often grazes zero, so the plasmon can be many eV wide, and another zero could have counted. Its energy hasn't been tested against measurement.", "The remaining notes are on the crystal's structure and ground state.", "r²SCAN+U can choose the wrong magnetic order, or give one to a crystal that really has none."], "caution": "The crystal's structure or ground state is in some doubt; see the notes after the results.", "values": {"unscreened_plasma_energy_of_free_electrons_eV": 2.15, "least_unscreened_plasma_energy_over_polarisations_eV": 0.01, "polarisation_of_plasmon_and_onset": "across c", "lowest_plasmon_eV": 12.96, "interband_onset_eV": null, "reflectance_percent": {"450 nm": 9, "550 nm": 9, "633 nm": 14, "650 nm": 15}, "permittivity_at_633_nm": {"ε1": 1.3, "ε2": 2.2}, "dip_in_reflectance": {"wavelength_nm": 480, "reflectance_percent": 8}, "interband_ε2": {"0.5 eV": 3.4, "0.75 eV": 4.9, "1 eV": 4.0, "1.25 eV": 6.4, "1.5 eV": 5.3, "2 eV": 1.9, "3 eV": 1.1, "5 eV": 2.1}, "colour_CIELAB": {"L*": 37, "a*": 5, "b*": 2, "C*": 5}, "sunlight_absorbed_by_an_opaque_piece_percent": 76, "daylight_through_a_10_nm_film_percent": 83, "width_of_hyperbolic_range_eV": 0.47, "absorption_of_a_small_sphere_in_water_um2_per_um3": {"400 to 700 nm": 10, "700 to 1350 nm": 16}, "mean_interband_ε2_from_800_to_2500_nm": 5.3}, "structure": {"cell": {"a": 5.568, "c": 19.903}, "sites": [["Ba", "4f", 0.2446, 0.2446, 0], ["Gd", "8j", 0.2276, 0.2276, 0.1833], ["Mn", "8j", 0.246, 0.246, 0.3975], ["O", "4e", 0, 0, 0.0981], ["O", "4e", 0, 0, 0.3761], ["O", "4g", 0.2706, 0.7294, 0], ["O", "8h", 0, 0.5, 0.1118], ["O", "8j", 0.3053, 0.3053, 0.2903]], "relaxed_in": "r²SCAN+U (U = 1.7 eV on Mn)", "starting_structure": "a measured one from the Crystallography Open Database"}, "ground_state": {"method": "r²SCAN+U", "program": "dft", "energy_above_hull_meV_per_atom": 3, "magnetic_order": "antiferromagnetic", "kind_of_order_is_decided_in_this_method": false}, "notes_on_the_results": {"notes": ["The free electrons' plasma energy is 2.15 eV (2.6 across c and 0.0 along c). The plasmon is given for light polarised across c, where the crystal conducts best. That polarisation's ε₁ first rises through zero at 1.12 eV, but with an ε₂ of 3.4 that is too damped to count as a plasmon. With such a loss a zero counts only if its width is under a fifth of its energy, and this one's width is 0.63 eV. The lowest zero that is sharp, or has little loss, is the plasmon at 12.96 eV. By axis, the lowest plasmons are: none under 8 eV (a zero at 1.12 eV is too damped) across c and 1.73 eV along c.", "Up to 8 eV, the mean ε₂ of the transitions between bands has a local peak of 10 at 1.4 eV. For light polarised across c, the ε₂ of the transitions between bands is already over 1 at 0.3 eV, the lowest energy that is looked at, so no onset is given. But it falls under 1 higher up. Counting only energies below 5 eV, it stays there longest from 2.14 eV, and that stretch ends at 4.72 eV. A clear window, in which it stays under 1 just above the plasmon, is looked for only where the plasmon lies under 5 eV.", "At 633 nm, depending on the polarisation, it reflects 15% across c and 11% along c, a contrast of 3 points by the unrounded values.", "Between 0.5 and 5 eV, a small sphere of it in water absorbs with its most prominent peak at 1.63 eV, where its cross-section for each volume is 28 μm² per μm³ and ε is −2.8 + 2.8i for the polarisation that absorbs most. The sphere's plasmon needs ε₁ near −3.5 and a small ε₂.", "From 0.3 eV, the lowest energy that is looked at, to 0.77 eV the crystal is hyperbolic: ε₁ is negative for one polarisation and positive for another, and in both larger in size than ε₂. The loss matters least at 0.37 eV, where ε is −39 + 17i across c and 12 + 1.2i along c. Its upper end is set by the negative ε₁, and just beyond it ε is −5.7 + 5.7i across c.", "The remaining notes are on the crystal's structure and ground state.", "The magnetic order is undecided, since the lowest states are too close to rank with confidence.", "The crystal comes out as a metal with its U, which suits insulators: a U favours moments, and an order of charges or orbitals that would open a gap can be missed."]}, "run_times": {"this_property": ["r²SCAN+U single point with independent-particle optics (48 atoms, 243 k-points, 586 bands, k·p interpolation between the k-points, spin-polarised): 16 min on 16 vCPUs (AMD EPYC)."]}}